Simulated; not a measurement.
{"formula": "Na2Ga2GeSe6", "space_group": "Fdd2", "property": "refractive index and optical absorption", "method": {"name": "r²SCAN+rVV10 by independent particles, moved to HSE06's gap, without excitons, local fields, phonons or spin–orbit coupling", "program": "dft", "known_error": "In our tests on 54 crystals with direct gaps over 1.2 eV, it missed the refractive index measured below the gap by 3% on average, while Abbe numbers were about a quarter too high, and absorption near the edge was often only half the measured."}, "notes": ["The onsets share the error of HSE06's gap. In our tests on 150 semiconductors to which it gave 1 to 4 eV, HSE06 missed the measured gap by 0.3 eV on average, and was up to about 1 eV too narrow in ionic ones.", "The remaining notes are on the crystal's structure and ground state.", "The gap in r²SCAN+rVV10 is typically 20 to 30% too narrow, by our tests."], "structure": {"cell": {"a": 13.199, "b": 23.62, "c": 7.531}, "sites": [["Na", "16b", 0.084, 0.2042, 0], ["Ga", "16b", 0.1112, 0.1164, 0.538], ["Ge", "8a", 0, 0, 0.2481], ["Se", "16b", 0.0459, 0.4223, 0.5705], ["Se", "16b", 0.0621, 0.3594, 0.0773], ["Se", "16b", 0.1078, 0.2716, 0.6759]], "relaxed_in": "r²SCAN+rVV10", "starting_structure": "a calculated one from the Materials Cloud three-dimensional crystals database, as copied in the data set Massive Atomic Diversity"}, "values": {"refractive_index_at_long_wavelengths": 2.34, "electronic_permittivity": 5.46, "refractive_index_at_589_nm": 2.49, "refractive_index_at_589_nm_by_polarisation": {"along a": 2.5, "along b": 2.49, "along c": 2.47}, "birefringence_at_long_wavelengths": 0.025, "birefringence_at_589_nm": 0.028, "abbe_number": 11, "onset_of_direct_absorption_at_1_per_μm_eV": 3.02, "onset_above_band_gap_eV": 0.17, "onset_of_direct_absorption_at_10_per_μm_eV": 3.26, "direct_absorption_at_589_nm_per_μm": 0, "efficiency_of_an_ideal_solar_cell_0.5_μm_thick_by_direct_absorption_percent": 4.6}, "ground_state": {"method": "r²SCAN+rVV10", "program": "dft", "energy_above_hull_meV_per_atom": 0, "magnetic_order": "none"}, "notes_on_the_results": {"notes": ["Every transition is moved up by 0.53 eV, which makes the least direct gap 2.85 eV, as in HSE06. That is also its band gap.", "The transition across r²SCAN+rVV10's least direct gap, at Γ, is allowed: its Kane energy 2|p|²/m is 1.01 eV, as a mean over polarisations (0.00 along a, 0.00 along b and 3.0 along c).", "Some polarisation reaches 1 per μm at 2.94 eV, and at 3.03 eV all of them do, a spread of 0.09 eV. By axis, it is first reached at 3.02 eV along a, 3.03 eV along b and 2.94 eV along c.", "Up to 10 eV, the mean ε₂, smoothed by 0.1 eV, has a peak of 9.2 at 6.6 eV.", "Sunlight (AM1.5G) offers 2.7 mA/cm² above the band gap of 2.85 eV, of which a film 500 nm thick on a mirror, with no reflection at its front, absorbs 2.0. With only the radiative loss of a perfect absorber with that gap, a film's efficiency would be 4.6%."]}, "run_times": {"this_property": ["HSE06 single point with band energies (22 atoms, 15 k-points, bands at 4 k-points): 56 s on 16 vCPUs (AMD EPYC).", "r²SCAN+rVV10 single point with independent-particle optics (22 atoms, 45 k-points, 259 bands, k·p interpolation between the k-points): 60 s on 16 vCPUs (AMD EPYC).", "r²SCAN+rVV10 single point with independent-particle optics (22 atoms, 45 k-points, 1 k-point for the optics, 40 empty bands): 38 s on 16 vCPUs (AMD EPYC).", "Together these used 41 vCPU-minutes."]}}